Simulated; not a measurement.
{"formula": "FeSbTe", "space_group": "Pmn2_1", "property": "magnetic ground state among collinear orders", "method": {"name": "r²SCAN", "program": "dft", "known_error": "On metals of V to Ni other than oxides and halides in our tests, it told rightly whether a magnet has a net moment or is an antiferromagnet in 82 of 96, made strong magnets' net moments 14% too large on average, and gave moments to 13 of 22 that have no magnetic order. Its competing phases and elements may have used any of our builds. Put on one zero, their energies agreed within 0.13 meV per atom in nine of ten, but about one magnetic run in fifty ended in another state."}, "notes": ["The moments are spins alone, and a site's is that within a sphere whose radius is about 0.4 of its atom's shortest bond.", "The values with spin–orbit coupling rest on a further run, with no atom moved and the spins started along c. All the others leave it out.", "Plain r²SCAN's moments in the antiferromagnetic metals that we tested were about right where the measured ones are large, but 1 to 2 μB too high where those are about 2 μB or less. Plain r²SCAN also gives moments, small or large, to many metals that have no magnetic order."], "caution": "Some of these results are doubtful; see the notes after them.", "values": {"magnetic_order": "antiferromagnetic", "kind_of_order_is_decided_in_this_method": true, "net_moment_μB_per_formula_unit": 0.0, "site_moments_μB": {"Fe": [1.52, -1.52]}, "with_spin_orbit": {"sizes_of_spin_moments_μB": {"Fe": 1.55}}, "without_it_on_the_same_k_points": {"sizes_of_spin_moments_μB": {"Fe": 1.54}}, "list_of_orders": [{"order": "the ground state's order (spins opposed in none of the Fe–Fe pairs at 3.64 Å, all at 4.55 Å, all at 4.60 Å and none at 6.38 Å)", "energy_meV_per_magnetic_atom": -45}, {"order": "spins opposed in none of the Fe–Fe pairs at 3.64 Å, none at 4.55 Å, all at 4.60 Å and all at 6.38 Å", "energy_meV_per_magnetic_atom": -29}, {"order": "spins opposed in none of the Fe–Fe pairs at 3.64 Å, half at 4.55 Å, half at 4.60 Å and all at 6.38 Å", "energy_meV_per_magnetic_atom": -27}, {"order": "spins opposed in none of the Fe–Fe pairs at 3.64 Å, all at 4.55 Å, none at 4.60 Å and all at 6.38 Å", "energy_meV_per_magnetic_atom": -26}, {"order": "parallel spins (1.1 μB on Fe)", "energy_meV_per_magnetic_atom": 0}, {"order": "spins opposed in all of the Fe–Fe pairs at 3.64 Å, half at 4.55 Å, half at 4.60 Å and all at 6.38 Å", "energy_meV_per_magnetic_atom": 12.9}]}, "structure": {"cell": {"a": 3.664, "b": 6.412, "c": 5.455}, "sites": [["Fe", "2a", 0, 0.2474, 0], ["Sb", "2a", 0, 0.603, 0.2119], ["Te", "2a", 0, 0.8868, 0.7979]], "relaxed_in": "r²SCAN", "starting_structure": "a calculated one from the Open Quantum Materials Database"}, "ground_state": {"method": "r²SCAN", "program": "dft", "energy_above_hull_meV_per_atom": 78}, "notes_on_the_results": {"notes": ["By their coarse meshes of k-points, the list's energies can be several meV off.", "Spins are parallel out to 3.66 Å, and opposed in all of the Fe–Fe pairs at 4.57 Å and in all at 4.61 Å. The spins form alternating (010) layers, 3.2 Å apart.", "This is the lowest state found from 17 collinear starts. The list's distances and energies, per Fe, are from rougher runs with fewer k-points, on the structure relaxed from parallel spins. With the two compared states relaxed and with the full k-points, this state lies 48 meV per Fe below parallel spins. The list leaves out further states, from −18.8 up.", "The ground state's bands, in r²SCAN, touch or overlap only slightly, and that functional can close a real gap."]}}